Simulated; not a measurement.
{"formula": "TmAgSn", "space_group": "P-62m", "property": "electric field gradients and quadrupole couplings", "method": {"name": "r²SCAN", "program": "our DFT code", "known_error": "In our tests on 74 crystals, 83 quadrupole couplings of various elements lay typically 10% from the measured ones, and within 25% four times in five, though small ones can be far off."}, "notes": ["The gradients are for atoms at rest. Vzz is the tensor's principal value of largest size. A site's number counts its element's sites in the structure's order.", "Spin–orbit coupling is left out, which can move the gradients at and beside Sn. In our tests it moved some heavy elements' by next to nothing, and Bi's in Bi₂Se₃ by over half.", "In our tests on five metals of lanthanides with 4f in the core, each relaxed in both codes, our DFT code's and VASP's gradients at atoms other than the lanthanide and Pt differed by up to a quarter, and small ones and their asymmetries by more.", "The remaining notes are on the crystal's structure and ground state.", "A real form can lie above another if it is made at high pressure or temperature. DFT can also misrank two forms, as r²SCAN puts rutile above anatase, and hcp Co above bcc.", "Tm is calculated as trivalent, with its 4f electrons held in the core, so their moment and levels are left out. Its PAW file is pslibrary's, regenerated with an added f projector that was set by agreement with VASP.", "The ground state's values with spin–orbit coupling are our DFT code's without it, plus the changes that VASP finds in r²SCAN, since our DFT code can't add it with our PAW files that hold 4f electrons in the core."], "caution": "Some of these results are doubtful; see the notes after them.", "structure": {"cell": {"a": 7.308, "c": 4.433}, "sites": [["Tm", "3f", 0.4297, 0, 0], ["Ag", "3g", 0.753, 0, 0.5], ["Sn", "1a", 0, 0, 0], ["Sn", "2d", "1/3", "2/3", 0.5]], "relaxed_in": "r²SCAN", "starting_structure": "a calculated one from the Materials Project"}, "values": {"sites": {"Tm": {"Vzz_1e21_V_per_m2": null}, "Ag": {"Vzz_1e21_V_per_m2": -0.82, "asymmetry": 0.01, "Vzz_axis": "at right angles to c"}, "Sn1": {"Vzz_1e21_V_per_m2": 3.18, "asymmetry": 0.0}, "Sn2": {"Vzz_1e21_V_per_m2": -9.01, "asymmetry": 0.0}}}, "ground_state": {"method": "r²SCAN", "program": "our DFT code", "energy_above_hull_meV_per_atom": 21, "magnetic_order_without_4f_moments": "none"}, "notes_on_the_results": {"notes": ["In 10²¹ V/m², Vzz comes out as +8.01 (asymmetry 0.91) at Tm. That isn't given as a value, since the 4f electrons are frozen as a round shell, which leaves out their own gradient.", "At Ag, a coarser mesh of k-points changes the gradient by 5%.", "Among the atoms of Ag, Vzz lies along 3 different directions.", "By Löwdin's projections, Ag's d orbitals hold 9.78 electrons, and dxy + dx²−y² − (dxz + dyz)/2 − dz² is −0.01, with z along the axis of Vzz. These counts move charge from anions to cations, so they compare only between sites with like neighbours, and to about 0.03 electron. A positive imbalance makes Vzz more positive, but uneven p orbitals, which aren't counted, often outweigh it.", "At Sn1 and Sn2, a coarser mesh of k-points may change the gradient by up to a quarter, or by 0.04 × 10²¹ V/m² where it is small.", "Where the asymmetry is near 1, Vzz's sign and axis say little.", "The remaining notes are on the crystal's structure and ground state.", "The crystal lies 21 meV per atom above another structure of this formula, one from the Materials Project in space group P6_3mc."]}, "run_times": {"this_property": ["Our DFT code, r²SCAN single point with electric field gradients (9 atoms, 2,299 k-points): 26 s on 16 vCPUs (AMD EPYC).", "Our DFT code, r²SCAN single point with electric field gradients (9 atoms, 1,134 k-points): 57 s on 4 vCPUs (AMD EPYC).", "Our DFT code, r²SCAN single point (9 atoms, 539 k-points): 41 s on 4 vCPUs (AMD EPYC).", "Together these used 13 vCPU-minutes."]}}